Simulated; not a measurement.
{"formula": "UNCl", "space_group": "P4/nmm", "property": "Bader charges", "method": {"name": "r²SCAN, with Bader's analysis of the density", "program": "our DFT code", "known_error": "In our tests on over 100 crystals, our DFT code's and VASP's mean charges of an element differed by 0.01 e in the median, and by about 0.3 e at most, in perchlorates, where our DFT code's match a calculation with all the electrons."}, "notes": ["A Bader charge is not an oxidation state: in a salt it's usually smaller, and in an alloy it also counts how the atoms share the space.", "Our own script averages the atoms' charges, and gives any maximum of the density on a bond between two like atoms of a non-metal or metalloid to those atoms.", "The values leave out spin–orbit coupling.", "The remaining notes are on the crystal's structure and ground state.", "A partly filled 5f shell has several states in r²SCAN, and a calculation can end in one that is up to 0.1 eV per atom above the lowest, with another gap and another ranking of the magnetic orders. In our tests against measurement, r²SCAN bound U₂N₃ too strongly, by 0.12 to 0.15 eV per atom, though it had UN's formation energy right.", "The ground state's moments on uranium are the spins alone, without the orbital moments that spin–orbit coupling brings. The real moments on uranium, and their order, may be quite different, or they may vanish.", "r²SCAN puts the filled 5f levels of uranium too high and the empty ones too low, so the real gap may be much wider than r²SCAN's, as it was by 1.5 to 2 eV in our tests of three dioxides.", "r²SCAN can choose the wrong magnetic order, or give one to a crystal that really has none."], "caution": "The crystal's structure or ground state is in some doubt; see the notes after the results.", "structure": {"origin_choice": 2, "cell": {"a": 3.971, "c": 6.904}, "sites": [["U", "2c", 0.25, 0.25, 0.165], ["N", "2a", 0.75, 0.25, 0], ["Cl", "2c", 0.25, 0.25, 0.628]], "relaxed_in": "r²SCAN", "starting_structure": "a measured one from the Crystallography Open Database"}, "values": {"mean_charges_e": {"U": 2.3, "N": -1.55, "Cl": -0.75}, "mean_basin_volumes_Å3": {"U": 18.3, "N": 11.9, "Cl": 24.2}}, "ground_state": {"method": "r²SCAN", "program": "our DFT code", "energy_above_hull_meV_per_atom": 0, "magnetic_order": "antiferromagnetic", "kind_of_order_is_decided_in_this_method": false}, "notes_on_the_results": {"notes": ["The remaining notes are on the crystal's structure and ground state.", "The magnetic order is undecided, since a start with parallel spins from this structure ends lower.", "Relaxed from the crystal's structure, a start with parallel spins ends as low or lower, so the magnetic order is in doubt."]}, "run_times": {"this_property": ["Our DFT code, r²SCAN single point with Bader charges (12 atoms, 168 k-points, spin-polarised): 39 s on 16 vCPUs (AMD EPYC)."]}}